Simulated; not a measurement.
{"formula": "Sr2N", "space_group": "Fd-3m", "property": "band gap", "method": {"name": "HSE06, without phonons or spin–orbit coupling", "program": "dft", "known_error": "In our tests HSE06 closed several narrow gaps, of up to 0.3 eV, and an optical one of 0.75 eV. A zero can also be false where the real crystal has a lower symmetry."}, "notes": ["The calculation keeps the crystal's symmetry, so it could miss a gap that needs orbitals or charges to order, or atoms to pair."], "caution": "The crystal's structure or ground state is in some doubt; see the notes after the results.", "structure": {"origin_choice": 2, "cell": {"a": 11.075}, "sites": [["Sr", "32e", 0.2356, 0.2356, 0.2356], ["N", "16c", 0, 0, 0]], "relaxed_in": "r²SCAN+rVV10", "starting_structure": "a guess, made by putting other elements into another crystal's structure, and relaxing or resizing it with learned potentials"}, "values": {"band_gap_eV": 0.0}, "ground_state": {"method": "r²SCAN+rVV10", "program": "dft", "energy_above_hull_meV_per_atom": 36, "band_gap_eV": 0.0, "magnetic_order": "none"}, "notes_on_the_results": {"notes": ["The valence and conduction bands overlap, by at least 0.12 eV.", "The remaining notes are on the crystal's structure and ground state.", "The crystal lies 36 meV per atom above another structure of this formula, one from the Materials Project in space group R-3m.", "The ground state's bands, in r²SCAN+rVV10, touch or overlap only slightly, and that functional can close a real gap."]}, "run_times": {"this_property": ["HSE06 single point with band energies (12 atoms, 4×4×4 k-mesh, bands at 3 k-points): 16 s on 16 vCPUs (AMD EPYC)."]}}